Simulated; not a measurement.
{"title": "Infrared bands of the groups that end fluorinated α-Al₂O₃(0001), with 5.1 terminal F and 5.1 bridging F per nm²", "sort": "a face's ending", "surface": "fluorinated α-Al₂O₃(0001), with 5.1 terminal F and 5.1 bridging F per nm²", "series": [{"series": "faces that are ended with F (less)", "what_changes": "the surface", "here": "fluorinated α-Al₂O₃(0001), with 5.1 terminal F and 5.1 bridging F per nm²"}], "method": {"structures": "The slab was cut from the bulk crystal, with 4 Al–O₃–Al layers, of which the lowest is held. Some of the top layer's O were each exchanged for two F, at places that were sought with the learned potential PET-MAD and ranked in r²SCAN+rVV10. Its back has the same ending, which is held too. r²SCAN+rVV10 in our DFT code relaxed the slab. The periodic cell is 12.58 by 12.58 Å at 120°, with about 10 Å of vacuum along z. For this record each method relaxed all but the 42 held atoms again, in that same cell, by our quasi-Newton optimiser on VASP's forces, to 0.015 eV/Å unless a doubt says otherwise.", "dft": "Plane-wave PAW DFT in VASP 6.6.1, with a cutoff of 520 eV, the Γ point alone, Gaussian smearing of 0.01 eV, a dipole correction, and no spin unless a note says so. A value is r²SCAN+rVV10's unless it names another method.", "vibrations": "Each method's force constants are from central differences of its forces, at ±0.03 Å, or ±0.015 Å for an H on C, N, O, F or another H. Only the atoms whose positions are listed move: the top's ending groups, and usually the atoms that hold them. The others are held in place, and atoms that a translation of the slab relates share their constants.", "bands": "A band gathers nearby modes with one assignment, and gives their summed intensity and their mean wavenumber, weighted by the intensities of r²SCAN+rVV10's modes. Another method's modes, and those with every moving H replaced by D, are matched by overlap, and left out where that is poor. Modes under 300 cm⁻¹ aren't given, nor the slab's own, nor most that are dark because like groups move out of phase. A band's coupling is the kinetic energy that the held neighbours would have as free masses, as a share of its own. It's stated from 4%, where the band is less sure, and the band is left out from 8%, or from 30% for a ligand's own motion. Some that are given still lie among the slab's own phonons, and would mix with them.", "assignments": "Our code makes the assignments, by each bond's share of the potential energy and the bends' kinetic energies. Shares are rough for bends, and for bonds in a ring or a bridge, so a name with a share under half is unsure too. “On” lists a group's bonded neighbours, and a dash says nothing of a bond's order. Symmetric and antisymmetric compare a bridge's bonds to like atoms, and otherwise the like bonds of the atom that is named first. A skeletal bend changes the directions of the named atom's bonds to heavy atoms. Its share is scaled down above 1100 cm⁻¹, where such motion is mostly recoil. A force constant is the Cartesian one between the bond's two atoms, along the bond, and not a valence one.", "intensities": "An intensity is the usual double-harmonic one, per mole of cells, for only the named directions of the field. The normal one is from the slope of the whole cell's dipole, so it includes the slab's screening, and is that for a field in the vacuum. The in-plane one sums both directions, from PBEsol's Born charges by perturbation theory, with no dipole correction. These are rough on so few k-points, and what their sum misses zero by is taken off the slab's own heavy atoms."}, "known_errors": ["Against 27 measured bands of groups on oxides and nitrides, mostly as powders or films, r²SCAN+rVV10's wavenumbers (with anharmonicity for stretches of H, and otherwise harmonic) are a median 1.5% off, or 27 cm⁻¹, with 11 too high. 25 are within 6%, and the worst is 9% off. Of 24 differences of 20 cm⁻¹ or more between like bands, 19 have the right sign, and their median error is 60%. 2 more measured bands couldn't be matched with a calculated one. 1 hadn't finished, and couldn't turn the verdict. That missed our marks, which were a median of 2.5%, nine in ten within 6%, four signs in five, and differences to 50%.", "Intensities weren't checked on surfaces. In 21 measured bands of 8 small gases, r²SCAN+rVV10's are a median 18% off, and lie between 0.7 and 1.6 times the measured ones, which are themselves unsure by 10 to 20%.", "On 10 structures, letting one more shell of atoms move moved the bands above 1200 cm⁻¹ by a median of under 0.1% (at most 0.9%), and moved or split the lower ones by a median 0.7% (at most 7.4%). The former's intensities of over 10 km/mol changed by a median of under 1% (at most 87%).", "On 10 structures, a cutoff of 800 eV with finer grids (or on a metal a finer k-mesh and semicore shells) moved the bands above 1200 cm⁻¹ by a median 0.4% (at most 0.9%), and moved or split the lower ones by a median 0.2% (at most 2.1%). The former's intensities of over 10 km/mol changed by a median 3% (at most 25%).", "Wavenumbers are unscaled, and are for this one structure at rest, with its periodic images moving in phase. Overtones, Fermi resonances, line widths, temperature, other conformers and sites, and coupling to groups that are held are all left out."], "on_this_surface": {"moving_atoms": "Al₂₁F₁₄", "modes_given": "7 of 105", "bands": [{"assignment": "Al–F stretch of F on Al", "at": "F148 F149 F150 F151 F152 F153 F154", "mixed_with": "motion of the slab's own bonds (7%)", "modes": 7, "harmonic_per_cm": {"r²SCAN+rVV10": 945, "rev-vdW-DF2": 909, "PBEsol": 920}, "range_per_cm": [918, 945], "normal_intensity_km_per_mol": {"r²SCAN+rVV10": 520, "rev-vdW-DF2": 490, "PBEsol": 480}, "in_plane_intensity_km_per_mol": {"PBEsol": 46}, "bond_Å": {"r²SCAN+rVV10": 1.628, "rev-vdW-DF2": 1.643, "PBEsol": 1.636}, "force_constant_eV_per_Å2": 31.1}], "strongest_left_out_for_their_coupling": ["antisymmetric Al–F stretch of F on three Al", "skeletal bend at Al on two F and two O"], "agreement": "rev-vdW-DF2's wavenumbers lie a mean 3.8% below r²SCAN+rVV10's. PBEsol's wavenumbers lie a mean 2.6% below r²SCAN+rVV10's.", "positions_Å": "Al106 10.81 2.13 12.33; Al107 3.63 -4.10 12.33; Al108 21.59 11.46 12.33; Al109 18.00 8.35 12.33; Al110 7.22 -0.99 12.33; Al111 25.18 14.57 12.33; Al112 14.41 5.24 12.33; Al113 18.75 10.90 12.63; Al114 15.15 7.79 12.64; Al115 0.78 -4.66 12.63; Al116 4.37 -1.55 12.63; Al117 11.56 4.67 12.63; Al118 22.34 14.01 12.63; Al119 7.97 1.56 12.63; F134 2.35 -5.21 13.54; F135 13.13 4.13 13.54; F136 9.53 1.01 13.55; F137 23.91 13.46 13.55; F138 5.94 -2.10 13.54; F139 20.31 10.35 13.54; F140 16.72 7.24 13.55; Al141 2.66 -6.90 14.26; Al142 20.63 8.66 14.26; Al143 9.85 -0.68 14.26; Al144 24.22 11.77 14.26; Al145 13.44 2.43 14.26; Al146 6.26 -3.79 14.26; Al147 17.04 5.54 14.26; F148 2.65 -6.62 15.86; F149 9.83 -0.40 15.86; F150 13.42 2.72 15.86; F151 6.24 -3.51 15.86; F152 20.61 8.94 15.86; F153 24.20 12.05 15.86; F154 17.02 5.83 15.86"}, "run_times": ["r²SCAN+rVV10 relaxation in VASP, after a rough warm-up in PBEsol (154 atoms): 1,334 s on 32 vCPUs (AMD EPYC).", "r²SCAN+rVV10 force constants and dipole derivatives by finite differences in VASP, after a rough warm-up in PBEsol, 4 runs (154 atoms): 2,058 to 3,549 s each on 32 vCPUs (AMD EPYC, Intel Xeon).", "rev-vdW-DF2 relaxation in VASP, after a rough warm-up in PBEsol (154 atoms): 1,863 s on 16 vCPUs (AMD EPYC).", "rev-vdW-DF2 force constants and dipole derivatives by finite differences in VASP, after a rough warm-up in PBEsol, 4 runs (154 atoms): 1,126 to 2,905 s each on 16 vCPUs (AMD EPYC, Intel Xeon).", "PBEsol relaxation in VASP, after a rough warm-up in PBEsol (154 atoms): 491 s on 16 vCPUs (AMD EPYC).", "PBEsol force constants and dipole derivatives by finite differences in VASP, after a rough warm-up in PBEsol, 4 runs (154 atoms): 919 to 1,743 s each on 16 vCPUs (AMD EPYC).", "PBEsol Born charges by perturbation theory in VASP, after a rough warm-up in PBEsol (154 atoms): 5,413 s on 16 vCPUs (Intel Xeon)."]}